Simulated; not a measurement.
{"formula": "Ti2GaC", "space_group": "R3m", "property": "electric field gradients and quadrupole couplings", "method": {"name": "r²SCAN", "program": "dft", "known_error": "In our tests on 74 crystals, 83 quadrupole couplings of various elements lay typically 10% from the measured ones, and within 25% four times in five, though small ones can be far off."}, "notes": ["The gradients are for atoms at rest. Vzz is the tensor's principal value of largest size. A coupling is the size of eQVzz/h, for the isotope's tabulated quadrupole moment Q (Stone, IAEA, INDC(NDS)-0833, 2021). A site's number counts its element's sites in the structure's order."], "caution": "Some of these results are doubtful; see the notes after them.", "values": {"sites": {"Ti1": {"Vzz_1e21_V_per_m2": 2.49, "asymmetry": 0.0, "isotope": "49Ti", "quadrupole_coupling_size_MHz": 14.9, "highest_NQR_line_MHz": 3.18}, "Ti2": {"Vzz_1e21_V_per_m2": 1.57, "asymmetry": 0.0, "isotope": "49Ti", "quadrupole_coupling_size_MHz": 9.36, "highest_NQR_line_MHz": 2.01}, "Ga": {"Vzz_1e21_V_per_m2": -15.0, "asymmetry": 0.0, "Vzz_axis": "along c", "isotope": "69Ga", "quadrupole_coupling_size_MHz": 62.2, "highest_NQR_line_MHz": 31.1}, "C": {"Vzz_1e21_V_per_m2": 0.38, "asymmetry": 0.0}}}, "structure": {"cell": {"a": 3.059, "c": 20.191}, "sites": [["Ti", "3a", 0, 0, 0], ["Ti", "3a", 0, 0, 0.22], ["Ga", "3a", 0, 0, 0.4434], ["C", "3a", 0, 0, 0.6112]], "relaxed_in": "r²SCAN", "starting_structure": "a calculated one from the Alexandria database"}, "ground_state": {"method": "r²SCAN", "program": "dft", "energy_above_hull_meV_per_atom": 34, "magnetic_order": "none"}, "notes_on_the_results": {"notes": ["By Löwdin's projections, Ga's p orbital along the axis of Vzz holds 1.07 electrons, and the two across it 0.66 each on average. These counts move charge from anions to cations, so they compare only between sites with like neighbours, and to about 0.03 electron. In our tests such counts followed large changes of a gradient, but not always those of about 10%.", "At Ti1, Ti2 and C, a coarser mesh of k-points may change the gradient by up to a quarter, or by 0.04 × 10²¹ V/m² where it is small.", "The remaining notes are on the crystal's structure and ground state.", "The crystal lies 34 meV per atom above another structure of this formula, one from the Materials Project in space group P6_3/mmc."]}, "run_times": {"this_property": ["r²SCAN single point with electric field gradients (4 atoms, 21,600 k-points): 21 s on 16 vCPUs (AMD EPYC).", "r²SCAN single point with electric field gradients (4 atoms, 7,744 k-points): 36 s on 4 vCPUs (AMD EPYC).", "r²SCAN single point (4 atoms, 4,624 k-points): 27 s on 4 vCPUs (AMD EPYC).", "Together these used 9.8 vCPU-minutes."]}}